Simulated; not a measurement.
{"formula": "Na2TlCrCl8", "space_group": "P2/m", "property": "relaxed structure and formation energy", "method": {"name": "r²SCAN+U+rVV10 (U = 1 eV on Cr)", "program": "dft", "known_error": "On oxides and halides with a U in our tests, it missed measured formation enthalpies by 0.03 eV per atom and volumes by 2% on average. Its competing phases and elements may have used any of our builds. Put on one zero, their energies agreed within 0.13 meV per atom in nine of ten, but about one magnetic run in fifty ended in another state."}, "notes": ["A learned potential took the relaxation's first steps, and DFT finished it. No distortion of lower symmetry was looked for, except any that an order of spins or orbitals brings, so the crystal may be unstable against one.", "The values with spin–orbit coupling rest on a further run, with no atom moved and the spins started along c. All the others leave it out.", "The hull is built from a list of measured and predicted phases of these elements, in the same method. Most of those were relaxed by a learned potential and then loosely by DFT, which in a few left the potential's cell as it was.", "The energies of the metals with a U, and of O₂, F₂ and Cl₂, each have a shift that is fitted to measured formation enthalpies.", "A label such as Cl1 counts that element's sites, in the structure's order.", "The formation energy is relative to bcc Na, hcp Tl, Cr's fitted energy and Cl₂'s fitted energy.", "Our list of phases has no other structure of this formula, so none was compared.", "In our tests on five chlorides and bromides, the gap in r²SCAN with a U was up to 1.5 eV too narrow.", "r²SCAN+U+rVV10 can choose the wrong magnetic order, or give one to a crystal that really has none."], "caution": "Some of these results are doubtful; see the notes after them.", "values": {"formation_energy_eV_per_atom": -1.419, "energy_above_hull_meV_per_atom": 39, "band_gap_eV": 1.52, "gap_is_direct": false, "least_direct_gap_eV": 1.86, "density_g_per_cm3": 3.38, "volume_Å3_per_atom": 23.98, "magnetic_order": "ferromagnetic", "kind_of_order_is_decided_in_this_method": false, "net_moment_μB_per_formula_unit": 3.0, "formation_energy_with_spin_orbit_eV_per_atom": -1.412, "band_gap_with_spin_orbit_eV": 1.54, "dimensions_of_bonding": 3, "is_polar": false, "nearest_neighbours_Å": {"Cr–Cl": 2.32, "Tl–Cl": 2.49, "Na–Cl": 2.66}, "neighbours": {"Na": "6 Cl (2 at 2.66, 2 at 2.71 and 2 at 2.85 Å) [NaCl₆ octahedron, angles 83 to 95°]", "Tl": "6 Cl (2 at 2.49 and 4 at 2.69 Å) [TlCl₆ octahedron, angles 76 to 104°]", "Cr": "6 Cl (2 at 2.32 and 4 at 2.39 Å) [CrCl₆ octahedron]", "Cl1": "1 Tl at 2.49 Å and 2 Na at 2.71 Å", "Cl2": "1 Cr at 2.32 Å and 2 Na at 2.66 Å", "Cl3": "1 Cr at 2.39 Å, 1 Tl at 2.69 Å and 1 Na at 2.85 Å"}, "shortest_distances_of_other_pairs_Å": {"Na–Na": 3.61, "Tl–Cr": 3.84}, "lowest_mixture_of_other_formulas": [{"formula": "Na3TlCl6", "space_group": "P-31c", "share_of_atoms": 0.556, "formation_energy_eV_per_atom": -1.598, "structure_is_by_analogy": true}, {"formula": "CrCl3", "space_group": "R-3", "share_of_atoms": 0.333, "formation_energy_eV_per_atom": -1.428, "structure_is_from": "the Materials Project"}, {"formula": "TlCl3", "space_group": "C2/m", "share_of_atoms": 0.111, "formation_energy_eV_per_atom": -0.855, "structure_is_from": "the Materials Project"}], "energy_above_that_mixture_meV_per_atom": 39}, "structure": {"cell": {"a": 5.998, "b": 7.676, "c": 6.262, "beta": 93.29}, "sites": [["Na", "2i", 0, 0.2649, 0], ["Tl", "1g", 0.5, 0, 0.5], ["Cr", "1h", 0.5, 0.5, 0.5], ["Cl", "2m", 0.2519, 0, 0.1667], ["Cl", "2n", 0.2741, 0.5, 0.186], ["Cl", "4o", 0.2748, 0.2762, 0.6429]], "relaxed_in": "r²SCAN+U+rVV10 (U = 1 eV on Cr)", "before_relaxation": {"source": "a calculated one from the Alexandria database", "space_group": "P2/m", "cell": {"a": 6.218, "b": 7.825, "c": 6.447, "beta": 95.16}, "sites": [["Na", "2i", 0, 0.2659, 0], ["Tl", "1g", 0.5, 0, 0.5], ["Cr", "1h", 0.5, 0.5, 0.5], ["Cl", "2m", 0.2474, 0, 0.1684], ["Cl", "2n", 0.2715, 0.5, 0.1916], ["Cl", "4o", 0.2878, 0.2803, 0.6381]]}}, "notes_on_the_results": {"notes": ["Another state ties with parallel spins, which are shown by convention.", "The lowest orders that were compared lie within 1 meV per magnetic atom of each other, so in this method the crystal would order only below about 10 K, if at all, unless other pairs of spins couple more strongly.", "Through its 6 Cl, Na shares edges with 2 Na, and corners with 4 Tl and 4 Cr. Through its 6 Cl, Tl shares edges with 2 Cr, and corners with 8 Na. Through its 6 Cl, Cr shares edges with 2 Tl, and corners with 8 Na.", "The magnetic order is undecided, since the lowest states are too close to rank with confidence.", "The gap depends on the order: in r²SCAN+U+rVV10 and on the same k-points, another state, with opposed spins and no net moment, has a gap that is 0.21 eV wider.", "Occupations of the d shells' natural orbitals, out of 1 for each spin, with U = 1 eV on Cr: Cr, majority 0.99, 0.98 × 2, 0.38, 0.35 and minority 0.27, 0.24, 0.09 × 2, 0.06.", "The band gap runs from the top of the valence bands at the zone-boundary point k = (0, 0, 0.5) in the majority spin to the bottom of the conduction bands at Γ in the other. The least direct gap within one spin lies at Γ. Here k is in the reciprocal axes of the conventional cell."]}, "run_times": {"relaxation_and_ground_state": ["The learned potential PET-OMat, first guess at the structure, which DFT may not use (12 atoms): 14 s on 4 vCPUs (AMD EPYC).", "r²SCAN+U+rVV10 single point, 4 runs (12 atoms): from 15 s (36 k-points, spin-polarised, light settings) to 20 s (36 k-points, light settings) on 4 vCPUs (Intel Xeon), summing to 71 s.", "r²SCAN+U+rVV10 single point, 10 runs (spin-polarised): from 8 s (24 atoms, 16 k-points, light settings) to 22 s (24 atoms, 72 k-points) on 16 vCPUs (Intel Xeon), summing to 2.1 min.", "r²SCAN+U+rVV10 relaxation (12 atoms, 36 k-points, spin-polarised, 6 steps): 15 s on 16 vCPUs (Intel Xeon).", "r²SCAN+U+rVV10 single point with band energies, 3 runs (12 atoms, spin-polarised): from 11 s (24 k-points, bands at 19 k-points) to 23 s (144 k-points, bands at 99 k-points) on 16 vCPUs (Intel Xeon), summing to 56 s.", "r²SCAN+U+rVV10+SOC single point with band energies (12 atoms, 24 k-points, bands at 19 k-points): 24 s on 16 vCPUs (Intel Xeon).", "Together these used 64 vCPU-minutes."]}}